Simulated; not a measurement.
{"formula": "KAgC2", "space_group": "P4/mmm", "property": "electric field gradients and quadrupole couplings", "method": {"name": "r²SCAN", "program": "dft", "known_error": "In our tests on 74 crystals, 83 quadrupole couplings of various elements lay typically 10% from the measured ones, and within 25% four times in five, though small ones can be far off."}, "notes": ["The gradients are for atoms at rest. Vzz is the tensor's principal value of largest size. A coupling is the size of eQVzz/h, for the isotope's tabulated quadrupole moment Q (Stone, IAEA, INDC(NDS)-0833, 2021).", "The remaining notes are on the crystal's structure and ground state.", "In an intermetallic compound, boride, carbide or silicide of a transition metal, the gap in r²SCAN can be too wide as well as too narrow."], "structure": {"cell": {"a": 4.25, "c": 5.297}, "sites": [["K", "1a", 0, 0, 0], ["Ag", "1d", 0.5, 0.5, 0.5], ["C", "2h", 0.5, 0.5, 0.117]], "relaxed_in": "r²SCAN", "starting_structure": "a calculated one from the Materials Project"}, "values": {"sites": {"K": {"Vzz_1e21_V_per_m2": 4.28, "asymmetry": 0.0, "Vzz_axis": "along c", "isotope": "39K", "quadrupole_coupling_size_MHz": 6.24, "highest_NQR_line_MHz": 3.12}, "Ag": {"Vzz_1e21_V_per_m2": -38.6, "asymmetry": 0.0}, "C": {"Vzz_1e21_V_per_m2": -4.68, "asymmetry": 0.0}}}, "ground_state": {"method": "r²SCAN", "program": "dft", "energy_above_hull_meV_per_atom": 346, "magnetic_order": "none"}, "run_times": {"this_property": ["r²SCAN single point with electric field gradients (4 atoms, 360 k-points): 5 s on 4 vCPUs (Intel Xeon)."]}}